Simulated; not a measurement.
{"formula": "Tl2MgNp3O12", "space_group": "C2/m", "property": "magnetic ground state among collinear orders", "method": {"name": "r²SCAN", "program": "dft", "known_error": "On compounds of Ce, Yb and the actinides in our tests, it told rightly whether a magnet has a net moment or is an antiferromagnet in 29 of 41, and gave moments to 30 of 43 that have no magnetic order."}, "notes": ["The moments are spins alone, and a site's is that within a sphere whose radius is about 0.4 of its atom's shortest bond.", "A label such as Np1 counts that element's sites, in the structure's order.", "The values with spin–orbit coupling rest on a further run, with no atom moved and the spins started along c. All the others leave it out. A small change in an actinide's spin doesn't show that the coupling matters little.", "A partly filled 5f shell has several states in r²SCAN, and a calculation can end in one that is up to 0.1 eV per atom above the lowest, with another gap and another ranking of the magnetic orders. An order of the 5f electrons can distort a crystal far more here than it really does: in our tests it strained a cubic one by 3.5%.", "The moments on neptunium are the spins alone, without the orbital moment, which opposes the spin and is usually as large or larger. The real moments on neptunium, and their order, may be quite different, or they may vanish.", "r²SCAN puts the filled 5f levels of neptunium too high and the empty ones too low, so the real gap may be much wider than r²SCAN's, as it was by 1.5 to 2 eV in our tests of three dioxides.", "The ground state's two gaps alone don't show whether spin–orbit coupling has inverted the bands.", "With spin–orbit coupling a gap in r²SCAN is usually too narrow, unless the bands are inverted, so it needn't be nearer the real one than the gap without."], "caution": "Some of these results are doubtful; see the notes after them.", "structure": {"cell": {"a": 12.568, "b": 7.922, "c": 7.373, "beta": 120.57}, "sites": [["Tl", "4i", 0.3278, 0, 0.4904], ["Mg", "2a", 0, 0, 0], ["Np", "2c", 0, 0, 0.5], ["Np", "4e", 0.25, 0.25, 0], ["O", "4i", 0.0616, 0, 0.3166], ["O", "4i", 0.3168, 0, 0.0755], ["O", "8j", 0.1303, 0.1851, 0.0613], ["O", "8j", 0.1326, 0.196, 0.6836]], "relaxed_in": "r²SCAN", "starting_structure": "a calculated one from the Alexandria database"}, "values": {"magnetic_order": "ferromagnetic", "kind_of_order_is_decided_in_this_method": false, "net_moment_μB_per_formula_unit": 1.0, "magnetisation_T": 0.037, "site_moments_μB": {"Np1": 0.89, "O1": -0.04}, "with_spin_orbit": {"sizes_of_spin_moments_μB": {"Np": {"from": 0.0, "to": 0.83}}, "net_spin_moment_μB_per_formula_unit": 0.95}, "without_it_on_the_same_k_points": {"sizes_of_spin_moments_μB": {"Np": {"from": 0.0, "to": 0.89}}, "net_spin_moment_μB_per_formula_unit": 1.0}}, "ground_state": {"method": "r²SCAN", "program": "dft", "energy_above_hull_meV_per_atom": 65}, "notes_on_the_results": {"notes": ["By their coarse meshes of k-points, the list's energies can be several meV off.", "The crystal's relaxation moved far from the starting structure.", "The crystal's relaxation began in space group R-3m with 18 atoms in the primitive cell, and didn't keep that symmetry.", "The magnetic order is undecided, since the orders that were compared may have ended in different structures or states. The values are for the one that ends lowest.", "This is the lowest state found from seven collinear starts. The list's distances and energies, per magnetic atom, are from rougher runs with fewer k-points, on the structure relaxed from parallel spins. With the two compared states relaxed and with the full k-points, the best other state lies 234 meV per magnetic atom higher. The list leaves out further states, from +4.3 up. The atoms that count as magnetic here are 1/3 of the Np.", "The best other state has relaxed into a structure that differs from the ground state's by a strain of up to 1.0% and shifts of up to 1.32 Å. A start with parallel spins that is relaxed from there reaches no clearly lower form.", "The spins lie far apart for so large a coupling. So the final difference probably comes from a distortion or a state that only one of the orders reached."]}}